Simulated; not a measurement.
{"formula": "Ba2BeSb2", "space_group": "Ibam", "property": "electric field gradients and quadrupole couplings", "method": {"name": "r²SCAN+rVV10", "program": "dft", "known_error": "In our tests on 74 crystals, 83 quadrupole couplings of various elements lay typically 10% from the measured ones, and within 25% four times in five, though small ones can be far off."}, "notes": ["The gradients are for atoms at rest. Vzz is the tensor's principal value of largest size. A coupling is the size of eQVzz/h, for the isotope's tabulated quadrupole moment Q (Stone, IAEA, INDC(NDS)-0833, 2021).", "Spin–orbit coupling is left out, which can move the gradients at and beside Sb. In our tests it moved some heavy elements' by next to nothing, and Bi's in Bi₂Se₃ by over half.", "The remaining notes are on the crystal's structure and ground state.", "Without spin–orbit coupling, a narrow gap in r²SCAN+rVV10 of a compound of Sb, Te, Hg or Tl can be too wide as well as too narrow.", "With spin–orbit coupling a gap in r²SCAN+rVV10 is usually too narrow, so it needn't be nearer the real one than the gap without."], "caution": "Some of these results are doubtful; see the notes after them.", "values": {"sites": {"Ba": {"Vzz_1e21_V_per_m2": -4.16, "asymmetry": 0.83, "isotope": "137Ba", "quadrupole_coupling_size_MHz": 23.7, "highest_NQR_line_MHz": 13.2}, "Be": {"Vzz_1e21_V_per_m2": 0.045, "asymmetry": 0.05, "isotope": "9Be", "quadrupole_coupling_size_MHz": 0.058, "highest_NQR_line_MHz": 0.029}, "Sb": {"Vzz_1e21_V_per_m2": -11.0, "asymmetry": 0.18, "Vzz_axis": "at 89° to its shortest bond (to Be)", "isotope": "121Sb", "quadrupole_coupling_size_MHz": 144, "highest_NQR_line_MHz": 43.0}}}, "structure": {"cell": {"a": 7.118, "b": 13.997, "c": 6.774}, "sites": [["Ba", "8j", 0.2008, 0.3628, 0], ["Be", "4a", 0, 0, 0.25], ["Sb", "8j", 0.1916, 0.1042, 0]], "relaxed_in": "r²SCAN+rVV10", "starting_structure": "a calculated one, made by putting other elements into a structure from the Materials Project or the Crystallography Open Database and relaxing it with the learned potential PET-OMat"}, "ground_state": {"method": "r²SCAN+rVV10", "program": "dft", "energy_above_hull_meV_per_atom": 20, "magnetic_order": "none"}, "notes_on_the_results": {"notes": ["By Löwdin's projections, Sb's p orbital along the axis of Vzz holds 1.38 electrons, and the two across it 1.20 each on average. These counts move charge from anions to cations, so they compare only between sites with like neighbours, and to about 0.03 electron. In our tests an imbalance of under 0.2 electron followed the gradient poorly.", "Where the asymmetry is near 1, Vzz's sign and axis say little."]}, "run_times": {"this_property": ["r²SCAN+rVV10 single point with electric field gradients (10 atoms, 128 k-points): 37 s on 4 vCPUs (Intel Xeon).", "r²SCAN+rVV10 single point (10 atoms, 128 k-points): 49 s on 4 vCPUs (Intel Xeon).", "Together these used 5.7 vCPU-minutes."]}}